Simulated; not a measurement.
{"formula": "ZnGa2S4", "space_group": "I-4", "property": "the gap and the moments in a hybrid functional", "method": {"name": "a hybrid functional, starting from the crystal as relaxed in r²SCAN", "program": "dft", "settings": {"hybrid": "r2SCAN0"}, "run_in": "r²SCAN0", "as_run": ["The DFT code calculated the crystal as relaxed in r²SCAN, with no atom moved, in r²SCAN0, which has 25% exact exchange at every range, with the rest of exchange and correlation from r²SCAN."], "in_general": "Bands and any moments are made self-consistent in the hybrid from the ground state's magnetic order, with atoms held and without spin–orbit coupling. The less a crystal screens, the more exact exchange it needs. In our tests against 125 nonmagnetic solids' measured gaps, HSE06 was mostly nearer where PBE0 gave under 5 eV, which averaged 0.5 too wide. PBE0 was nearer above. Beyond 6.5 eV both fell short. The DFT code gives the levels and the moments, and our own scripts find the band edges among them."}, "notes": ["The DFT code calculated the crystal as relaxed in r²SCAN, with no atom moved, in r²SCAN0, which has 25% exact exchange at every range, with the rest of exchange and correlation from r²SCAN."], "values": {"band_gap_by_r²SCAN0_in_eV": 4.54}, "structure": {"cell": {"a": 5.311, "c": 10.399}, "sites": [["Zn", "2a", 0, 0, 0], ["Ga", "2b", 0, 0, 0.5], ["Ga", "2c", 0, 0.5, 0.25], ["S", "8g", 0.241, 0.2503, 0.6301]], "relaxed_in": "r²SCAN", "starting_structure": "a calculated one from the Materials Project"}, "notes_on_the_results": {"notes": ["Band gap (r²SCAN0): 4.54 eV, direct, at Γ. r²SCAN's own gap is 2.93 eV, and direct."]}, "run_times": {"this_calculation": ["r²SCAN0 single point with band energies (7 atoms, 75 k-points, bands at 5 k-points): 23 s on 16 vCPUs (Intel Xeon)."]}}